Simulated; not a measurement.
{"formula": "La2CuZn3", "space_group": "Pmm2", "property": "relaxed structure and formation energy", "method": {"name": "r²SCAN", "program": "dft", "known_error": "On alloys and other crystals with few anions or none in our tests, it missed measured formation enthalpies by 0.05 eV per atom and volumes by 1.5% on average. Its competing phases and elements may have used any of our builds. Put on one zero, their energies agreed within 0.13 meV per atom in nine of ten, but about one magnetic run in fifty ended in another state."}, "notes": ["A learned potential took the relaxation's first steps, and DFT finished it. No distortion of lower symmetry was looked for, except any that an order of spins or orbitals brings, so the crystal may be unstable against one.", "The hull is built from a list of measured and predicted phases of these elements, in the same method. Most of those were relaxed by a learned potential and then loosely by DFT, which in a few left the potential's cell as it was.", "In our tests the cohesive energies of 22 transition metals missed by 0.4 eV per atom on average, and a compound carries its elements' errors in proportion.", "The states at the Fermi level are averaged over about 0.1 eV.", "A label such as La1 counts that element's sites, in the structure's order.", "The formation energy is relative to double hcp La, fcc Cu and hcp Zn.", "Our list of phases has no other structure of this formula, so none was compared."], "structure": {"cell": {"a": 3.696, "b": 4.546, "c": 7.893}, "sites": [["La", "1a", 0, 0, 0], ["La", "1b", 0, 0.5, 0.4807], ["Cu", "1c", 0.5, 0, 0.3244], ["Zn", "1c", 0.5, 0, 0.6552], ["Zn", "1d", 0.5, 0.5, 0.1563], ["Zn", "1d", 0.5, 0.5, 0.8203]], "relaxed_in": "r²SCAN", "before_relaxation": {"source": "a calculated one from the Alexandria database", "space_group": "Pmm2", "cell": {"a": 3.69, "b": 4.58, "c": 7.961}, "sites": [["La", "1a", 0, 0, 0], ["La", "1b", 0, 0.5, 0.483], ["Cu", "1c", 0.5, 0, 0.3261], ["Zn", "1c", 0.5, 0, 0.6571], ["Zn", "1d", 0.5, 0.5, 0.1581], ["Zn", "1d", 0.5, 0.5, 0.8219]]}}, "values": {"formation_energy_eV_per_atom": -0.323, "energy_above_hull_meV_per_atom": 26, "cohesive_energy_eV_per_atom": 3.02, "band_gap_eV": 0.0, "states_at_fermi_level_per_eV_per_atom": 0.74, "unenhanced_sommerfeld_coefficient_mJ_per_K2_per_mol_of_atoms": 1.74, "density_g_per_cm3": 6.73, "volume_Å3_per_atom": 22.1, "magnetic_order": "none", "dimensions_of_bonding": 3, "is_polar": true, "nearest_neighbours_Å": {"Cu–Zn": 2.61, "Zn–Zn": 2.62, "La–Cu": 3.16, "La–Zn": 3.16}, "neighbours": {"La1": "2 Cu at 3.16 Å, 10 Zn (4 at 3.18, 4 at 3.25 and 2 at 3.29 Å) and 2 La at 3.70 Å", "La2": "8 Zn (2 at 3.16, 4 at 3.24 and 2 at 3.26 Å), 4 Cu at 3.18 Å and 2 La at 3.70 Å", "Cu": "3 Zn (1 at 2.61 and 2 at 2.63 Å) and 6 La (2 at 3.16 and 4 at 3.18 Å)", "Zn1": "1 Cu at 2.61 Å, 2 Zn at 2.62 Å and 6 La (4 at 3.24 and 2 at 3.29 Å)", "Zn2": "2 Cu at 2.63 Å, 1 Zn at 2.65 Å and 6 La (2 at 3.16 and 4 at 3.18 Å)", "Zn3": "3 Zn (2 at 2.62 and 1 at 2.65 Å) and 6 La (4 at 3.25 and 2 at 3.26 Å)"}, "shortest_distances_of_other_pairs_Å": {"Cu–Cu": 3.7}, "lowest_mixture_of_other_formulas": [{"formula": "LaZn2", "space_group": "Imma", "share_of_atoms": 0.75, "formation_energy_eV_per_atom": -0.4, "structure_is_from": "the Materials Project"}, {"formula": "LaCu2", "space_group": "P6/mmm", "share_of_atoms": 0.25, "formation_energy_eV_per_atom": -0.195, "structure_is_from": "the Materials Project"}], "energy_above_that_mixture_meV_per_atom": 26}, "notes_on_the_results": {"notes": ["The relaxed crystal is itself among the listed phases, one from Alexandria.", "No lower state came from starting with parallel or opposed spins. The first, coarse run had moments, which died in the relaxation."]}, "run_times": {"relaxation_and_ground_state": ["The learned potential PET-MAD, first guess at the structure, which DFT may not use (6 atoms): 16 s on 4 vCPUs (AMD EPYC).", "r²SCAN single point, 14 runs: from 10 s (6 atoms, 252 k-points, light settings) to 2.7 min (12 atoms, 120 k-points, spin-polarised, light settings) on 4 vCPUs (AMD EPYC), summing to 8.0 min.", "r²SCAN single point, 4 runs (12 atoms, spin-polarised, light settings): from 15 s (128 k-points) to 19 s (126 k-points) on 16 vCPUs (AMD EPYC), summing to 69 s.", "r²SCAN relaxation, 2 runs (6 atoms, 280 k-points, spin-polarised, 6 steps): 22 s each on 16 vCPUs (AMD EPYC).", "r²SCAN single point with band energies (6 atoms, 336 k-points, bands at 293 k-points): 11 s on 16 vCPUs (AMD EPYC).", "Together these used 66 vCPU-minutes."]}}